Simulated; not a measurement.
{"formula": "La2Zn6Ge3", "space_group": "P-62m", "property": "dilute substitutional solute", "of": {"solute": "B", "on_the_site_of": "Ge"}, "method": {"name": "r²SCAN supercell, relaxed in a fixed cell and corrected for its strain", "program": "dft", "known_error": "In pure non-magnetic metals, plain r²SCAN missed 22 measured heats of solution by 0.13 eV on average and up to 0.5, 32 changes of volume by 0.6 Å³ and up to 3.8, with transition metals' the worst, and 18 bindings with a vacancy by 0.07 eV and up to 0.2, and all three heats at saturation were 0.3 to 0.7 eV too high; no compound was checked."}, "notes": ["One atom of B took the place of one of Ge in a supercell of 66 atoms that repeats every 11.3 Å, and the atoms were relaxed in the fixed cell."], "structure": {"cell": {"a": 7.673, "c": 4.136}, "sites": [["La", "2c", "1/3", "2/3", 0], ["Zn", "3f", 0.1873, 0, 0], ["Zn", "3g", 0.7111, 0, 0.5], ["Ge", "3g", 0.377, 0, 0.5]], "relaxed_in": "r²SCAN", "starting_structure": "a measured one from the Crystallography Open Database"}, "values": {"replaces": "Ge", "heat_of_solution_from_its_element_eV": 0.97, "chemical_potential_of_the_replaced_atom_for_that_heat_from_its_element_eV": -0.32, "heat_of_solution_at_saturation_eV": 1.37, "change_of_volume_Å3_per_solute_atom": -12.0}, "ground_state": {"method": "r²SCAN", "program": "dft", "energy_above_hull_meV_per_atom": 0, "magnetic_order": "none"}, "notes_on_the_results": {"notes": ["Its heat of solution on Ge is 0.97 eV, counted from α-rhombohedral B (space group R-3m). That is for the growth of the host that favours the solute most, with a chemical potential, counted from the element at 0 K, of −0.32 eV for Ge, in equilibrium with solid LaZn₃Ge from Alexandria. At saturation the heat on Ge is 1.37 eV, with chemical potentials, counted from the elements at 0 K, of −0.40 eV for B and −0.32 eV for Ge, in equilibrium with solid LaZn₁₃ from the Materials Project, solid LaB₆ from the Materials Project and solid LaZn₃Ge from Alexandria. That heat depends on how stable solid LaZn₃Ge really is, for which only a predicted structure was used. The higher the heat at saturation, the less dissolves there. The other elements' sites weren't calculated, and may be cheaper.", "Relaxing moves the nearest atoms: 5 Zn by 0.18 to 0.40 Å inwards. The B ends 0.11 Å off the site, and as nearest neighbours has 5 Zn at 2.27 to 2.36 Å. By the cell's stress and the host's bulk modulus, each atom of B would shrink the crystal by 12.0 Å³, or 63% of a mean atom's volume. For the fixed cell's strain, 0.02 eV has been taken off its energy there. For a large misfit, larger cells changed the heats by up to 0.2 eV in our three tests, and may change them by more. This state has no moments, and no run started with one on the solute.", "No site between the atoms was calculated, and B usually prefers one in a metal. The cell was relaxed again after the B had been pushed 0.3 Å off its place, so that no symmetry could hold it. That gained no more than 0.02 eV. A lower form may still have been missed. Zero-point motion and the entropy of vibrations are left out."]}, "run_times": {"this_property": ["Choice of a supercell: 2 s on 16 vCPUs (AMD EPYC).", "r²SCAN single point, 3 runs (11 atoms, 750 k-points): 47 to 55 s each on 4 vCPUs, summing to 2.5 min.", "r²SCAN single point (66 atoms, 5×5×5 k-mesh): 4.5 min on 16 vCPUs (AMD EPYC).", "r²SCAN relaxation in a fixed cell, 3 runs (66 atoms, 3×3×3 k-mesh): from 70 s (4 steps) to 2.6 min (5 steps) on 16 vCPUs (AMD EPYC), summing to 5.4 min.", "Together these used 2.8 vCPU-hours.", "Its runs, timed or not, include those on the perfect crystal, but not any shared ones behind its elements' energies and its competing phases."]}}